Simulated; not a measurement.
{"material": "Ho on AlN(000-1)", "family": "contacts to nitride semiconductors", "design": {"semiconductor": "AlN", "face": "(000-1)", "contact": "Ho"}, "name": "Ho on AlN(000-1)", "semiconductor": "AlN", "semiconductor_face": "(000-1)", "contact": "Ho", "contact_structure": "hcp", "contact_space_group": "P6_3/mmc", "spin": "none, so any magnetic order is left out", "terminating_element": null, "segregated_element": null, "method": "Periodic cells of alternating semiconductor and contact, each with two interfaces and its own orientation of the contact, which takes the strain. The learned potential PET-MAD chose each cell's endings and arrangement. Our DFT code then relaxed all but the semiconductor's middle in r²SCAN (PAW, 480 eV). A barrier joins r²SCAN's Fermi level to the bulk's HSE06 band edges through the electrostatic potential in that middle, with spin–orbit coupling in the valence edge. It is the named face's, and the interface energy is the mean of that face's and the opposite one's. The interface energy is against the bulk semiconductor and the strained contact, whose strain energy is the learned potential's, at the chemical potentials given, which are in the middle of any range that is left free, and against the pure element for any added atoms. That with no reservoir has each cell at the potentials that favour it least, of those that the two crystals allow. A relaxation has settled once its forces are under 0.12 eV/Å and the next step promises under 0.03 eV, or once they are under 0.35 eV/Å and two steps have gained under 0.03 eV.", "check_against_measurements": {"summary": "This method failed its comparison with measurements on such contacts. Against published electron barriers of 13 contacts on GaN and AlN, it was 1.16 eV off (root mean square), though studies of n-type and p-type layers differ by more than that among themselves. Within one study, the difference between two contacts was 1.00 eV off, which is worse than the 0.42 eV of predicting none. AlGaN₂, BN, most compounds and interface energies are unchecked. That comparison came before the search was made to favour stoichiometric faces, and a rerun of most of its cases was still worse than predicting none. The calculated gaps of GaN and AlN are 3.15 and 5.61 eV, against a measured 3.43 (Liu et al., MRS Proceedings) and 6.02 (Physical Review B 82, 075208, 2010). So these values are this method's, and aren't known to be a real contact's.", "properties": {}}, "known_limit": "Where our DFT code holds a lanthanide's 4f shell in the core, it uses pslibrary's PAW files with an added f projector. That projector was set by agreement with VASP, so a repeat in VASP isn't wholly independent.", "notes": ["on this polar face the barrier is rough, as the potential's slope in the semiconductor's middle is followed in a straight line to the face", "the 4f electrons of Ho are held in the core, as for a trivalent atom", "every interface is clean and at 0 K; the search lets the outer 3 to 4 Å of each crystal mix, which for a reactive metal can take up most or all of the contact, as that may be only 11 Å thick", "the search is short and can miss the lowest arrangement, and the barriers have no image lowering or band bending", "the k-mesh is shifted to leave out the zone's centre, so states at a band's very edge aren't sampled; a negative barrier means that the Fermi level lies in the band, and its size is rough", "VASP supplied the band edges' small steps from the k-mesh to the true extrema, and the spin–orbit shift", "the learned potential was given Y in place of Ho", "in choosing the cells, any more or less N than a stoichiometric face has was priced at whichever end of the semiconductor's range of chemical potentials favours it least", "the search could add or remove outer atoms, so the element that meets the contact needn't be the one that usually ends this face"], "caution": "Some of these results are doubtful; see the notes after them.", "electron_barrier_eV": 1.78, "hole_barrier_eV": 3.83, "hse06_band_gap_eV": 5.61, "interface_energy_J_per_m2": 0.9, "interface_energy_with_no_reservoir_J_per_m2": 0.9, "values_are": "means over the cells", "cells_without_a_result": 0, "barrier_standard_error_eV": 0.27, "barrier_standard_error_is": "from the 0.27 eV by which such a contact's cells usually scatter", "chemical_potentials_against_the_elements_eV": {"Al": -1.63, "N": -1.63, "Ho": 0.0}, "cells": [{"contact_face": "(0001)", "contact_strains_percent": [-0.6, -0.6], "area_angstrom2": 33.4, "formula": "Al36Ho15N36", "electron_barrier_eV": 1.78, "hole_barrier_eV": 3.83, "interface_energy_J_per_m2": 0.9, "rough_electron_barrier_at_the_opposite_face_eV": 3.28, "k_mesh": [6, 6, 1], "largest_force_eV_per_angstrom": 0.049, "relaxation_settled": true, "thickest_mixed_layer_angstrom": 3.0, "contact_atoms": 15, "contact_atoms_over_3.6_angstrom_from_the_semiconductors": 6, "structure_from_the_learned_potential": {"lattice_angstrom": [[6.212, 0.0, 0.0], [3.106, 5.38, 0.0], [-0.616, -2.582, 37.334]], "species": ["Ho", "Ho", "Ho", "Al", "Ho", "Ho", "Ho", "Al", "Al", "Al", "N", "N", "N", "N", "Al", "Al", "Al", "Al", "N", "N", "N", "N", "Al", "Al", "Al", "Al", "N", "N", "N", "N", "Al", "Al", "Al", "Al", "N", "N", "N", "N", "Al", "Al", "Al", "Al", "N", "N", "N", "N", "Al", "Al", "Al", "Al", "N", "N", "N", "N", "Al", "Al", "Al", "Al", "N", "N", "N", "N", "Al", "Al", "Al", "Al", "N", "N", "N", "N", "Al", "Al", "Al", "Al", "N", "N", "N", "N", "Ho", "Ho", "Ho", "Ho", "Ho", "Ho", "Ho", "Ho", "Ho"], "cartesian_positions_angstrom": [[2.689, 0.82, -16.216], [5.808, 2.585, -16.13], [2.669, 4.386, -16.133], [1.714, 2.537, -13.897], [4.704, 4.476, -13.139], [4.664, 0.897, -12.931], [7.749, 2.701, -10.876], [3.128, 5.364, -10.217], [6.195, 5.366, -10.218], [4.664, 2.713, -10.225], [4.662, 0.895, -9.7], [1.554, 0.852, -9.652], [3.146, 3.605, -9.649], [6.165, 3.615, -9.627], [1.553, 0.905, -7.763], [3.098, 3.58, -7.762], [6.217, 3.583, -7.749], [4.659, 0.897, -7.74], [3.108, 0.004, -7.176], [6.209, 0.001, -7.18], [4.656, 2.684, -7.175], [1.553, 2.688, -7.166], [0.001, -0.001, -5.27], [7.766, 2.688, -5.267], [6.212, 5.38, -5.268], [4.658, 2.689, -5.267], [4.659, 0.895, -4.686], [6.211, 3.586, -4.686], [1.552, 0.894, -4.685], [3.106, 3.586, -4.685], [4.659, 0.897, -2.781], [6.212, 3.586, -2.781], [1.553, 0.897, -2.781], [3.106, 3.586, -2.781], [0.0, 0.0, -2.193], [7.765, 2.69, -2.193], [6.212, 5.38, -2.193], [4.659, 2.69, -2.193], [0.0, 0.0, -0.294], [7.765, 2.69, -0.294], [6.212, 5.38, -0.294], [4.659, 2.69, -0.294], [4.659, 0.897, 0.294], [6.212, 3.586, 0.294], [1.553, 0.897, 0.294], [3.106, 3.586, 0.294], [4.659, 0.897, 2.193], [6.212, 3.586, 2.193], [1.553, 0.897, 2.193], [3.106, 3.586, 2.193], [0.0, 0.0, 2.781], [7.765, 2.69, 2.781], [6.212, 5.38, 2.781], [4.659, 2.69, 2.781], [0.001, -0.0, 4.668], [7.767, 2.691, 4.667], [6.213, 5.38, 4.668], [4.659, 2.691, 4.667], [4.66, 0.897, 5.282], [6.212, 3.586, 5.282], [1.553, 0.897, 5.282], [3.106, 3.586, 5.288], [6.212, 3.581, 7.159], [4.665, 0.901, 7.159], [1.548, 0.9, 7.158], [3.105, 3.587, 7.171], [3.107, 0.0, 7.774], [6.212, 0.004, 7.789], [4.663, 2.689, 7.79], [7.761, 2.687, 7.791], [3.109, 0.002, 9.628], [3.106, 5.361, 9.664], [4.644, 2.703, 9.665], [1.57, 2.696, 9.666], [3.105, 3.586, 10.277], [4.662, 0.902, 10.379], [1.55, 0.895, 10.38], [6.214, 3.584, 10.382], [6.2, 1.782, 12.135], [6.194, 5.366, 12.419], [3.09, 3.578, 12.517], [5.173, 0.061, 15.259], [5.216, 3.579, 15.27], [2.025, 1.78, 15.263], [3.104, 0.025, 18.194], [6.214, 1.796, 18.206], [3.086, 3.6, 18.169]]}, "structure_relaxed_in_r2scan": {"lattice_angstrom": [[6.212, 0.0, 0.0], [3.106, 5.38, 0.0], [-0.608, -2.608, 36.926]], "species": ["Ho", "Ho", "Ho", "Al", "Ho", "Ho", "Ho", "Al", "Al", "Al", "N", "N", "N", "N", "Al", "Al", "Al", "Al", "N", "N", "N", "N", "Al", "Al", "Al", "Al", "N", "N", "N", "N", "Al", "Al", "Al", "Al", "N", "N", "N", "N", "Al", "Al", "Al", "Al", "N", "N", "N", "N", "Al", "Al", "Al", "Al", "N", "N", "N", "N", "Al", "Al", "Al", "Al", "N", "N", "N", "N", "Al", "Al", "Al", "Al", "N", "N", "N", "N", "Al", "Al", "Al", "Al", "N", "N", "N", "N", "Ho", "Ho", "Ho", "Ho", "Ho", "Ho", "Ho", "Ho", "Ho"], "cartesian_positions_angstrom": [[2.645, 0.83, -16.18], [5.804, 2.62, -16.097], [2.657, 4.379, -16.128], [1.725, 2.522, -13.839], [4.682, 4.503, -13.101], [4.654, 0.876, -13.004], [7.762, 2.694, -10.815], [3.119, 5.373, -10.249], [6.201, 5.369, -10.259], [4.66, 2.706, -10.242], [4.658, 0.898, -9.682], [1.555, 0.835, -9.65], [3.159, 3.618, -9.644], [6.158, 3.617, -9.639], [1.554, 0.899, -7.773], [3.103, 3.585, -7.769], [6.215, 3.585, -7.766], [4.658, 0.897, -7.751], [3.109, 0.003, -7.167], [6.209, 0.003, -7.17], [4.658, 2.686, -7.167], [1.554, 2.689, -7.167], [0.0, 0.0, -5.273], [7.765, 2.69, -5.274], [6.212, 5.38, -5.272], [4.659, 2.69, -5.272], [4.659, 0.897, -4.675], [6.212, 3.586, -4.676], [1.553, 0.897, -4.676], [3.106, 3.587, -4.676], [4.659, 0.897, -2.781], [6.212, 3.586, -2.781], [1.553, 0.897, -2.781], [3.106, 3.586, -2.781], [0.0, 0.0, -2.193], [7.765, 2.69, -2.193], [6.212, 5.38, -2.193], [4.659, 2.69, -2.193], [0.0, 0.0, -0.294], [7.765, 2.69, -0.294], [6.212, 5.38, -0.294], [4.659, 2.69, -0.294], [4.659, 0.897, 0.294], [6.212, 3.586, 0.294], [1.553, 0.897, 0.294], [3.106, 3.586, 0.294], [4.659, 0.897, 2.193], [6.212, 3.586, 2.193], [1.553, 0.897, 2.193], [3.106, 3.586, 2.193], [0.0, 0.0, 2.781], [7.765, 2.69, 2.781], [6.212, 5.38, 2.781], [4.659, 2.69, 2.781], [-0.0, -0.001, 4.675], [7.766, 2.69, 4.675], [6.212, 5.38, 4.676], [4.658, 2.691, 4.675], [4.66, 0.898, 5.271], [6.212, 3.585, 5.271], [1.552, 0.897, 5.271], [3.106, 3.587, 5.28], [6.212, 3.578, 7.164], [4.666, 0.902, 7.164], [1.545, 0.9, 7.164], [3.106, 3.587, 7.18], [3.106, 0.0, 7.74], [6.211, 0.005, 7.769], [4.663, 2.689, 7.769], [7.761, 2.687, 7.769], [3.106, 0.0, 9.603], [3.103, 5.366, 9.672], [4.648, 2.699, 9.672], [1.566, 2.695, 9.672], [3.106, 3.587, 10.244], [4.655, 0.899, 10.332], [1.553, 0.892, 10.334], [6.215, 3.59, 10.334], [6.212, 1.797, 12.157], [6.211, 5.386, 12.372], [3.104, 3.589, 12.489], [5.17, 0.05, 15.163], [5.232, 3.564, 15.188], [2.038, 1.761, 15.166], [3.107, 0.017, 17.961], [6.208, 1.788, 17.97], [3.078, 3.598, 17.907]]}}], "notes_on_the_results": {"notes": ["in its cell the two crystals have mixed, so the interface isn't abrupt: the barrier there is that of the mixed layer found, and not of the contact's own crystal and face, and the interface energy includes the heat of that reaction, as far as this thin cell and short search let it go"]}, "run_times": ["structure search with the learned potential PET-MAD (87 atoms): 519 s on 16 vCPUs (AMD EPYC).", "r²SCAN relaxation in our DFT code (87 atoms): 172 s on 16 vCPUs (AMD EPYC).", "r²SCAN single point in our DFT code (87 atoms): 203 s on 16 vCPUs (AMD EPYC)."]}